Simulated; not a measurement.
{"formula": "Mg2HgCdSe4", "space_group": "I-42m", "property": "point defect", "of": {"defect": "Cd vacancy"}, "method": {"name": "r²SCAN+rVV10 supercell at one k-point, searched from several starting structures in PBEsol, corrected for its size, and set against HSE06's band edges", "program": "VASP 6.6.1, with our DFT code for the band edges and the permittivity, and pydefect 0.10.1 for the correction", "known_error": "This sort of defect wasn't checked systematically, but donors' levels deeper than 0.1 eV were 0.4 eV from measured ones on average, and anion vacancies' 0.6 eV, and localised holes were up to 0.8 eV too deep; formation energies were 0.5 eV off for Schottky and Frenkel pairs, nearly all in halides, and a like calculation of neutral oxygen vacancies was 0.8 eV off."}, "notes": ["Charges from +4 to −2 were calculated, in a supercell of 48 atoms whose images lie 11.3 Å apart. There, at one mean-value k-point, away from Γ, VASP relaxed 42 defect structures with PBEsol, and then, with r²SCAN+rVV10, the best at each charge that the defect held. A relaxation stops, often at its first step in the second functional, once it is predicted to gain under 4 meV more in the first or 8 meV in the second, and that gain is counted. One that runs out of steps may have up to 50 meV left. The size correction (after Kumagai and Oba) uses a static permittivity of 9.5 to 10.3 by axis.", "The remaining notes are on the crystal's structure and ground state.", "The gap in r²SCAN+rVV10 is typically 20 to 30% too narrow, by our tests.", "With spin–orbit coupling a gap in r²SCAN+rVV10 is usually too narrow, so it needn't be nearer the real one than the gap without."], "caution": "Some of these results are doubtful; see the notes after them.", "structure": {"cell": {"a": 6.047, "c": 11.946}, "sites": [["Mg", "4d", 0, 0.5, 0.25], ["Hg", "2a", 0, 0, 0], ["Cd", "2b", 0, 0, 0.5], ["Se", "8i", 0.2481, 0.2481, 0.3686]], "relaxed_in": "r²SCAN+rVV10", "starting_structure": "a calculated one from the Alexandria database"}, "values": {"host_band_gap_eV": 1.98, "stable_charges": [2, 0, -1, -2], "further_charges_may_be_stable": true, "transition_levels": [{"charges": "+2/0", "above_valence_band_eV": 0.48, "below_conduction_band_eV": 1.5}, {"charges": "0/-1", "above_valence_band_eV": null, "below_conduction_band_eV": null}, {"charges": "-1/-2", "above_valence_band_eV": 1.17, "below_conduction_band_eV": 0.81, "kind": "hole localised at the defect"}], "formation_energy_with_fermi_level_at_valence_band_top_eV": {"+4": 1.63, "+3": 1.3, "+2": 1.23, "0": 2.19, "-1": 2.85, "-2": 4.01}, "formation_energy_with_fermi_level_in_mid_gap_eV": 1.85, "growth_for_these_energies": {"favours_the_defect": "most", "chemical_potentials_from_elements_at_0_K_eV": {"Cd": -1.39}, "in_equilibrium_with": ["the phases into which the crystal would decompose, in its place", "solid CdSe from the Materials Project", "solid MgSe from the Materials Project", "solid MgSe₂ from the Materials Project"]}, "opposite_growth": {"chemical_potentials_from_elements_at_0_K_eV": {"Cd": -0.95}, "in_equilibrium_with": ["the phases into which the crystal would decompose, in its place", "elemental Hg", "solid CdSe from the Materials Project", "solid HgSe from the Materials Project"], "adds_to_formation_energy_eV": 0.44}, "unpaired_electrons": {"+2": 0, "0": 0, "-1": 1, "-2": 0}, "capture_of_a_carrier": {"charge_before": -1, "captures": "electron", "zero_phonon_line_eV": 0.81, "relaxation_energy_eV": 0.53, "mean_phonon_energy_meV": 21, "huang_rhys_factor": 25.7, "classical_barrier_to_nonradiative_capture_eV": 0.04, "emission_peak_if_radiative_eV": null, "emission_width_at_300_K_eV": null}}, "ground_state": {"method": "r²SCAN+rVV10", "program": "our DFT code", "energy_above_hull_meV_per_atom": 26, "magnetic_order": "none"}, "notes_on_the_results": {"notes": ["Aligned by the mean electrostatic potential, HSE06's valence-band top lies 0.29 eV below r²SCAN+rVV10's, and its conduction-band bottom 0.20 eV above r²SCAN+rVV10's, whose gap is 1.49 eV with the supercell's settings. These values leave out spin–orbit coupling, which narrows the ground state's gap by 0.11 eV. Unless it is said below, a deep level stays put while those edges move, so its depth changes by that edge's shift.", "The level (+2/0) takes more than one electron at once, and there the charge +1 lies at most 0.48 eV higher (which is what a free hole adds to the charge of 0), so the size of any negative U isn't known. The level (0/−1) isn't settled, since if the localised hole comes out too deep, it comes out too near the valence band. The crossing (0/−2) doesn't depend on that, and lies 0.91 eV above the valence-band top. At the level (−1/−2) the hole is localised on a single Se (one with 1 Hg and 2 Mg neighbours). Its energy is taken from the orbital that it empties, in the distorted cell with that orbital filled, since r²SCAN would spread it out, and moves with the valence-band top from r²SCAN to HSE06.", "At a charge of −2, its 4 nearest Se (at first 2.64 Å away) move about 0.25 Å inwards. At a charge of 0, its 4 nearest Se (at first 2.64 Å away) move by 0.2 to 0.6 Å inwards, and two Se have formed a bond of 2.42 Å. At a charge of +2, one Se atom nearby moves 3.3 Å, into the empty site, and then has 3 Se at 2.52 to 2.61 Å. At a charge of −1 the defect has the localised hole. 69% of its orbital is on one Se, with 6% on another Se nearby. The first Se's 2 bonds to Mg, of 2.52 Å, lengthen by 0.08 Å, and its bond to Hg, of 2.57 Å, lengthens by 0.17 Å. The Se moves 0.43 Å relative to those neighbours.", "At a charge of +4 it or the atoms near it can rearrange, but the best such structure that was found misses being stable by 0.40 eV where it comes nearest: one Se atom nearby moves 2.7 Å, into the empty site, and then has 3 Se at 2.39 Å.", "These energies put the crystal 26 meV per atom above its competing phases of other formulas, which is within the functional's error, so it is taken as level with them, which narrows the chemical potentials' range or fixes them.", "At a charge of −1 the defect can capture an electron from the conduction-band bottom, which frees 0.81 eV. The atoms then move, by 7.6 amu^½ Å in mass-weighted distance, and give 0.53 eV to phonons, so the emission peaks at 0.28 eV. Of that relaxation, 0.14 eV is the correction for the cell's size, mostly for the ions' polarisation beyond it. The motion and its forces are only those within the cell. By the forces that set off that motion, the phonons' mean energy is 21 meV, and so the Huang–Rhys factor is 26. That makes the band 0.25 eV wide at half its height in the cold, and 0.40 eV at 300 K. The two states' parabolas cross 0.04 eV up, which is the classical barrier to capture without light. Any error in HSE06's gap passes into these energies. Stiff modes rule the phonons' mean energy, so the Huang–Rhys factor is a lower bound. By these energies so much of what the capture frees goes to phonons that it would hardly give light, so its peak and width are only for information. In our tests in GaN, this method's emission peaks were 0.15 to 0.9 eV too low.", "At a charge of 0 at least one starting structure didn't settle, or rearranged the whole cell, and is left out. At a charge of 0 or above, the vacancy's holes can bond the anions around it in many ways. So further starting structures brought those anions together, or moved one towards the empty site. The most promising new structures, if any, were also relaxed in r²SCAN+rVV10, and count where it finds them clearly lower. A still lower one isn't ruled out.", "These numbers aren't settled, and are only for information. Counted from the valence-band top, the runs put the level (0/−1) at 0.66 eV.", "The size correction reaches 2.1 eV, so the energy at a charge of +4 is less sure. The charge −1 is stable by only 0.26 eV, which is within this method's error, so it may not be stable at all. At a charge of +2 it has in effect become Se on Cd's site beside a vacancy of Se. No barrier to that change was calculated, so a plain vacancy may persist, with other levels. Only the nearest neighbours are listed, so longer bonds may be left out."]}, "run_times": {"this_property": ["Our DFT code, r²SCAN single point, 2 runs (8 atoms): 9 s (75 k-points) and 14 s (200 k-points) on 4 vCPUs (AMD EPYC).", "Our DFT code, r²SCAN single point with band energies, 2 runs (8 atoms, 75 k-points): 8 s (bands at 3 k-points) and 26 s (bands at 49 k-points) on 4 vCPUs (AMD EPYC).", "Our DFT code, HSE06 single point with band energies (8 atoms, 75 k-points, bands at 1 k-point): 48 s on 16 vCPUs (AMD EPYC).", "Our DFT code, r²SCAN single point with band energies (8 atoms, 5×5×5 k-mesh, bands at 4 k-points): 7 s on 4 vCPUs (Intel Xeon 6975P-C).", "Our DFT code, r²SCAN DFPT Γ-point phonons, permittivity and Born charges with their ground state (8 atoms, 75 k-points, 7×7×7 k-mesh for the density and further k-points of its own for the field's response): 2.9 min on 4 vCPUs (Intel Xeon Platinum 8488C).", "pydefect, finite-size charge corrections, 47 runs: 2 to 6 s each on 4 vCPUs, summing to 2.2 min.", "Its runs, timed or not, include those on the perfect crystal, and any on an element, but not those behind its hull of competing phases."]}}